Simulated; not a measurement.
{"formula": "C21H16N2", "space_group": "P-1", "property": "refractive index and optical absorption", "method": {"name": "r²SCAN+rVV10 by independent particles, moved to HSE06's gap, without excitons, local fields, phonons or spin–orbit coupling", "program": "dft", "known_error": "In our tests on three crystals of molecules or rare-gas atoms the refractive index was 6 to 9% too high, partly because their relaxed cells are denser than the measured ones."}, "notes": ["Local fields, which are strong in a molecule or a molecular ion, would lower the index most along its bonds, and can halve the birefringence.", "The onsets rest on HSE06's gap, which is too narrow in such crystals, and leave out excitons, which lower a real edge and so take back much of that error, or reverse it. In our two tests, that gap lay 0.3 and 0.4 eV above the measured edge of absorption.", "Coordinates of k are in the reciprocal axes of the conventional cell.", "The remaining notes are on the crystal's structure and ground state.", "In a crystal of molecules, the gap in r²SCAN+rVV10 was typically 35 to 45% narrower than by G₀W₀ in our tests."], "structure": {"cell": {"a": 7.88, "b": 9.58, "c": 10.107, "alpha": 95.75, "beta": 105.06, "gamma": 91.81}, "sites": [["C", "2i", 0.0007, 0.1784, 0.1284], ["C", "2i", 0.0466, 0.6804, 0.1983], ["C", "2i", 0.0672, 0.729, 0.0779], ["C", "2i", 0.0664, 0.2028, 0.2819], ["C", "2i", 0.0877, 0.3368, 0.3541], ["C", "2i", 0.1095, 0.0866, 0.3539], ["C", "2i", 0.1544, 0.3542, 0.4966], ["C", "2i", 0.1756, 0.104, 0.4964], ["C", "2i", 0.1827, 0.7107, 0.3183], ["C", "2i", 0.1992, 0.2379, 0.568], ["C", "2i", 0.2078, 0.8421, 0.9333], ["C", "2i", 0.221, 0.8065, 0.0791], ["C", "2i", 0.2595, 0.9893, 0.9323], ["C", "2i", 0.3113, 0.746, 0.8575], ["C", "2i", 0.3322, 0.6076, 0.8871], ["C", "2i", 0.3372, 0.7857, 0.3187], ["C", "2i", 0.3576, 0.8337, 0.1976], ["C", "2i", 0.3861, 0.7943, 0.7585], ["C", "2i", 0.4284, 0.5198, 0.8201], ["C", "2i", 0.4843, 0.7071, 0.6929], ["C", "2i", 0.506, 0.5695, 0.7236], ["H", "2i", 0.0518, 0.0796, 0.0939], ["H", "2i", 0.0736, 0.3777, 0.8014], ["H", "2i", 0.0559, 0.4268, 0.2973], ["H", "2i", 0.0932, 0.9822, 0.2981], ["H", "2i", 0.1768, 0.2999, 0.0588], ["H", "2i", 0.1731, 0.4588, 0.5524], ["H", "2i", 0.167, 0.6766, 0.4139], ["H", "2i", 0.2083, 0.0125, 0.5509], ["H", "2i", 0.2522, 0.251, 0.679], ["H", "2i", 0.2758, 0.5691, 0.9645], ["H", "2i", 0.3709, 0.9017, 0.7346], ["H", "2i", 0.4414, 0.8083, 0.413], ["H", "2i", 0.445, 0.4127, 0.8449], ["H", "2i", 0.4168, 0.4987, 0.3267], ["H", "2i", 0.4773, 0.8911, 0.1957], ["H", "2i", 0.4531, 0.2527, 0.3803], ["N", "2i", 0.0466, 0.291, 0.0539], ["N", "2i", 0.2954, 0.107, 0.931]], "relaxed_in": "r²SCAN+rVV10", "starting_structure": "a measured one from the Crystallography Open Database"}, "values": {"refractive_index_at_long_wavelengths": 1.8, "electronic_permittivity": 3.26, "refractive_index_at_589_nm": 1.85, "refractive_index_at_589_nm_by_polarisation": {"at 12° from a": 1.74, "at 39° from b": 1.86, "at 31° from c": 1.95}, "birefringence_at_long_wavelengths": 0.184, "birefringence_at_589_nm": 0.203, "abbe_number": 23, "onset_of_direct_absorption_at_1_per_μm_eV": 4.32, "onset_above_band_gap_eV": 0.17, "onset_of_direct_absorption_at_10_per_μm_eV": 4.61, "direct_absorption_at_589_nm_per_μm": 0, "efficiency_of_an_ideal_solar_cell_0.5_μm_thick_by_direct_absorption_percent": 0.0}, "ground_state": {"method": "r²SCAN+rVV10", "program": "dft", "energy_above_hull_meV_per_atom": 196, "magnetic_order": "none"}, "notes_on_the_results": {"notes": ["Every transition is moved up by 0.83 eV, which makes the least direct gap 4.23 eV, as in HSE06. The band gap in HSE06 is 4.15 eV, and without phonons nothing is absorbed between the two.", "The transition across r²SCAN+rVV10's least direct gap, at a point near k = (0, 0.39, 0.08), is weak: its Kane energy 2|p|²/m is 0.02 eV, as a mean over polarisations. The first transition at that point whose mean Kane energy is 1 eV or more lies 1.06 eV higher.", "Some polarisation reaches 1 per μm at 4.28 eV, and at 4.48 eV all of them do, a spread of 0.19 eV. The first polarisation lies at 43° from c and the last at 49° from b, 84° apart.", "Up to 11 eV, the mean ε₂, smoothed by 0.1 eV, has peaks of 1.2 at 4.7 eV, 7.0 at 6.1 eV and 1.7 at 9.3 eV.", "The remaining notes are on the crystal's structure and ground state.", "Its volume ends 5% smaller than in the measured structure from which it began. The calculation leaves out thermal and zero-point expansion."]}, "run_times": {"this_property": ["HSE06 single point with band energies (78 atoms, 8 k-points, bands at 6 k-points): 67 s on 32 vCPUs (Intel Xeon).", "r²SCAN+rVV10 single point with independent-particle optics (78 atoms, 32 k-points, 292 bands, k·p interpolation between the k-points): 96 s on 16 vCPUs (Intel Xeon).", "r²SCAN+rVV10 single point with independent-particle optics (78 atoms, 32 k-points, 1 k-point for the optics, 107 empty bands): 90 s on 16 vCPUs (Intel Xeon).", "Together these used 85 vCPU-minutes."]}}